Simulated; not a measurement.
{"formula": "NaLiCuF4", "space_group": "Imma", "property": "band gap", "method": {"name": "HSE06, without phonons or spin–orbit coupling", "program": "dft", "known_error": "In our tests on 44 magnetic insulators of 3d metals, HSE06 missed the measured gap, mostly an edge of absorption, by 0.7 eV on average, and was usually too wide."}, "notes": ["Whether the gap is direct is judged in the zone of the magnetic cell, which is twice as large as the crystal's primitive cell and folds its bands.", "Excitations within a partly filled d shell can absorb light far below this gap.", "The remaining notes are on the crystal's structure and ground state.", "r²SCAN can choose the wrong magnetic order, or give one to a crystal that really has none."], "caution": "The crystal's structure or ground state is in some doubt; see the notes after the results.", "values": {"band_gap_eV": 4.18, "gap_type": "direct", "least_direct_gap_eV": 4.18, "sizes_of_the_largest_moments_within_atomic_spheres_μB": {"Cu": 0.82}}, "structure": {"cell": {"a": 6.718, "b": 6.685, "c": 6.973}, "sites": [["Na", "4e", 0, 0.25, 0.6135], ["Li", "4c", 0.25, 0.25, 0.25], ["Cu", "4a", 0, 0, 0], ["F", "8h", 0, 0.053, 0.2644], ["F", "8i", 0.1928, 0.25, 0.979]], "relaxed_in": "r²SCAN", "starting_structure": "a calculated one from the Alexandria database"}, "ground_state": {"method": "r²SCAN", "program": "dft", "energy_above_hull_meV_per_atom": 50, "band_gap_eV": 0.99, "magnetic_order": "antiferromagnetic", "kind_of_order_is_decided_in_this_method": false}, "notes_on_the_results": {"notes": ["The remaining notes are on the crystal's structure and ground state.", "The magnetic order is undecided, since the lowest states are too close to rank with confidence.", "The gap depends on the order: in r²SCAN and on the same k-points, another state, with a net moment of 1.0 μB per formula unit, has a gap that is 0.16 eV narrower."]}, "run_times": {"this_property": ["HSE06 single point with band energies (28 atoms, 3×3×3 k-mesh, bands at 7 k-points, spin-polarised): 93 s on 16 vCPUs (Intel Xeon)."]}}